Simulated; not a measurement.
{"formula": "CaGeF6", "space_group": "P312", "property": "elastic stiffness", "method": {"name": "r²SCAN, from the stresses under strains of about 1% with the atoms relaxed, at 0 K", "program": "dft", "known_error": "In our tests of r²SCAN on semiconductors and insulators without moments, the bulk modulus was typically 6% from the measured one (167 crystals), and the shear modulus 4%, mostly too high (57)."}, "notes": ["The constants are the independent ones, in Voigt's notation, with x along a and y in the plane of a and b.", "The first three moduli are a polycrystal's, as Hill's means of Reuss's and Voigt's bounds, and they give the sound speeds and the Debye temperature. The hydrostatic bulk modulus is a single crystal's, in the limit of zero pressure. The minimum conductivity is Cahill's estimate of what vibrations alone would carry in the same solid fully disordered, at high temperature, and isn't the crystal's.", "An elastically stable crystal can still have unstable vibrations.", "The remaining notes are on the crystal's structure and ground state.", "The gap of a halide in r²SCAN is typically 25 to 35% too narrow, by our tests."], "caution": "Some of these results are doubtful; see the notes after them.", "structure": {"cell": {"a": 5.081, "c": 4.849}, "sites": [["Ca", "1a", 0, 0, 0], ["Ge", "1d", "1/3", "2/3", 0.5], ["F", "6l", 0.0474, 0.3768, 0.2833]], "relaxed_in": "r²SCAN", "starting_structure": "a calculated one from the Alexandria database"}, "values": {"bulk_modulus_GPa": 45.9, "shear_modulus_GPa": 21.2, "young_modulus_GPa": 55.1, "poisson_ratio": 0.3, "elastically_stable": true, "elastic_constants_GPa": {"C11": 59.1, "C12": 28.8, "C13": 39.8, "C33": 98.8, "C44": 45.1, "C15": 16.9}, "density_g_per_cm3": 3.47, "hydrostatic_bulk_modulus_GPa": 43.7, "bulk_modulus_bounds_GPa": [43.7, 48.2], "shear_modulus_bounds_GPa": [14.1, 28.3], "universal_anisotropy_index": 5.1, "bulk_over_shear_modulus": 2.17, "young_moduli_along_x_y_z_GPa": [26.8, 26.8, 62.8], "linear_compressibilities_along_x_y_z_per_TPa": [10.7, 10.7, 1.5], "longitudinal_sound_speed_km_per_s": 4.62, "transverse_sound_speed_km_per_s": 2.47, "mean_sound_speed_km_per_s": 2.76, "debye_temperature_K": 345, "minimum_lattice_thermal_conductivity_W_per_m_K": 0.94}, "ground_state": {"method": "r²SCAN", "program": "dft", "energy_above_hull_meV_per_atom": 7, "magnetic_order": "none"}, "notes_on_the_results": {"notes": ["The crystal is so anisotropic that its polycrystal's shear modulus, and what follows from that, is only a rough guide.", "The remaining notes are on the crystal's structure and ground state.", "The crystal lies 7 meV per atom above another structure of this formula, one built by analogy with a form of CaSnF₆, in space group R-3."]}, "run_times": {"this_property": ["r²SCAN relaxation in a fixed cell for the elastic constants, 4 runs (8 atoms, 6×6×6 k-mesh): from 9 s (4 steps) to 13 s (5 steps) on 16 vCPUs (Intel Xeon), summing to 46 s.", "r²SCAN relaxation in a fixed cell for the elastic constants (8 atoms, 6×6×6 k-mesh, 1 step): 11 s on 4 vCPUs (Intel Xeon).", "Together these used 13 vCPU-minutes."]}}